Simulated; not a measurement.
{"formula": "Sc3InO", "space_group": "Cm", "property": "plasma frequency and Fermi velocity", "method": {"name": "r²SCAN", "program": "The DFT code and BoltzTraP2 26.3.1", "known_error": "In our tests on 28 metals, its plasma frequencies missed the measured ones by 13% in the median and were mostly too high, most of all in the magnets Fe and FeSn, at 1.7 and 2.6 times the measured."}, "notes": ["BoltzTraP2 interpolated the bands from 323 irreducible k-points. The sums over the Fermi surface are at 300 K, without spin–orbit coupling. The plasma frequency is Drude's, unscreened. All electrons are taken to have one mean free path λ, which isn't calculated. Correlations that make electrons heavier are left out.", "These are the figures of the magnetic order that is given, and can change much with that order."], "caution": "The crystal's structure or ground state is in some doubt; see the notes after the results.", "structure": {"cell": {"a": 10.659, "b": 6.367, "c": 7.697, "beta": 133.25}, "sites": [["Sc", "2a", 0, 0, 0], ["Sc", "2a", 0.4327, 0, 0.338], ["Sc", "4b", 0.163, 0.2535, 0.8235], ["Sc", "4b", 0.2549, 0.2458, 0.5111], ["In", "2a", 0.5039, 0, 0.9971], ["In", "2a", 0.9303, 0, 0.3444], ["O", "2a", 0.1968, 0, 0.0114], ["O", "2a", 0.7102, 0, 0.6702]], "relaxed_in": "r²SCAN", "starting_structure": "a calculated one from the Alexandria database"}, "values": {"plasma_frequency_eV": 1.92, "rms_fermi_velocity_1e5_m_per_s": 2.36, "resistivity_times_mean_free_path_1e-16_ohm_m2": 33.3, "lowest_plasma_frequency_eV": 1.6, "highest_plasma_frequency_eV": 2.24, "resistivity_times_mean_free_path_along_best_axis_1e-16_ohm_m2": 23.7, "resistivity_times_mean_free_path_along_worst_axis_1e-16_ohm_m2": 46.3, "spin_polarisation_of_current_percent": -21}, "ground_state": {"method": "r²SCAN", "program": "dft", "energy_above_hull_meV_per_atom": 90, "magnetic_order": "ferromagnetic", "kind_of_order_is_decided_in_this_method": false}, "notes_on_the_results": {"notes": ["The plasma frequency is 2.24 eV at 4° from the normal to the ab plane, 1.87 along b and 1.60 at 4° from a, with a root mean square of 1.92.", "The resistivity times λ is 23.7 × 10⁻¹⁶ Ω m² at 3° from the normal to the ab plane, 38.0 along b and 46.3 at 3° from a, with a harmonic mean of 33.3.", "The mean plasma frequency is 1.21 eV for the majority spin and 1.49 eV for the minority spin, which add in squares. In these sums the two spins have 0.18 and 0.30 states per eV and atom, with root-mean-square velocities of 2.41 and 2.33 × 10⁵ m/s. With one relaxation time, the current's spin polarisation is 21%, in favour of the minority spin.", "The remaining notes are on the crystal's structure and ground state.", "The crystal lies 90 meV per atom above another structure of this formula, one from OQMD in space group Pm-3m.", "The magnetic order is undecided, since the lowest states are too close to rank with confidence. DFT often gives a metal weak moments that the real one lacks, so this one's may not be real."]}, "run_times": {"this_property": ["r²SCAN single point with band energies, 3 runs (10 atoms, 500 k-points, spin-polarised): from 66 s (bands at 106 k-points) to 1.9 min (bands at 320 k-points) on 16 vCPUs (Intel Xeon), summing to 4.5 min.", "BoltzTraP2, band interpolation and Boltzmann transport, 2 runs (10 atoms, 10 bands): 4 s (106 irreducible k-points) and 4 s (323 irreducible k-points) on 4 vCPUs (Intel Xeon).", "Together these used 72 vCPU-minutes."]}}